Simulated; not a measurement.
{"guest": "Pt", "face": "CoSi(100)", "about": "Pt in place of Co, from the face inwards. That bears on whether it gathers at the face of a growing film of CoSi, or is buried in it. The face was cut from the crystal with a = 4.42 Å, with Co and Si outermost. In r²SCAN+rVV10 a thinner clean slab has a lower magnetic state, which isn't used.", "method": "Plane-wave PAW DFT in VASP 6.6.1, with its usual datasets at 450 eV. rev-vdW-DF2 made the structures, from the proposals of the learned potential PET-MAD. RPBE, BEEF-vdW and r²SCAN+rVV10 are single points on those, with all lengths scaled to each one's own lattice. The face is an ideal one, in a small cell with no other defect, and energies are electronic unless they say otherwise. The slab is Co40Si40, 9.7 Å thick with its lowest 24 atoms held, in a cell of 0.78 nm² by 23.3 Å. Its k-mesh is 3×3 for structures and 4×4 shifted for energies, which are extrapolated from a Gaussian smearing of 0.2 eV, and have a dipole correction. The slab's runs have no spin, and each state was tested for a magnet from one start in rev-vdW-DF2. Against rev-vdW-DF2's, lengths are +0.9% in RPBE, +0.3% in BEEF-vdW, -0.9% in r²SCAN+rVV10. The guest is counted from solid Pt, and the atom that it replaces from ferromagnetic solid Co, which needn't be in equilibrium with this compound.", "search": "One Co atom was replaced in each of 4 of its planes. At each site, PET-MAD relaxed 32 starts up to 1.5 Å off the site, and DFT the lowest one or two that stayed within 2.4 Å of it and left the other atoms on theirs. Any structure in which whole planes of the film had slid was set aside, even if lower, since these values are for the unfaulted film. The guest may be lower between the atoms, on top of the face, or where a neighbour has filled the site, none of which is sought here, and nor is any barrier.", "known_errors": ["Our check against measurements, mostly quoted ones, had only lone atoms in pure metals, with no halogen and only two on a lattice site. It added the interstitials' zero-point energies. For the deepest H's energy against the enthalpy of solution in the bulk, in 14 cases (H), rev-vdW-DF2 was off by a mean 0.11 eV (24% of their mean size), and by 21% in the changes between them, which met our mark. The first figure is 42% in RPBE, 52% in BEEF-vdW and 23% in r²SCAN+rVV10. For the face's state against the deepest, beside the enthalpy of segregation, in 15 cases (C, S, Si and H), rev-vdW-DF2 was off by a mean 0.29 eV (23% of their mean size), and by 56% in the changes between them, which missed our mark. The first figure is 25% in RPBE, 25% in BEEF-vdW and 30% in r²SCAN+rVV10. Those on a lattice site were off by 0.70 eV (50%) and 0.75 eV (79%), against measurements that we had marked beforehand as weak.", "In random samples, the differences between a case's states and tops moved by a mean 0.01 eV (1% of their mean size) and at most 0.10 eV, in 174 cases, with two more k-points each way in rev-vdW-DF2. Lone atoms' formation energies then moved by a mean 0.01 eV (1% of their mean size) and at most 0.14 eV, in 171 cases. The Bader charges' grid wasn't tested.", "Our DFT code, a second code with its own datasets, differed on the energies between states and tops by a mean 0.02 eV (1% of their mean size) and at most 0.14 eV, in 122 cases, and in r²SCAN+rVV10 by a mean 0.02 eV (1% of their mean size) and at most 0.15 eV, in 122 cases. It didn't repeat the formation energies.", "On lattice sites, a larger slab moved those differences in rev-vdW-DF2 by a mean 0.11 eV (13% of their mean size) and at most 0.53 eV, in 18 cases, and the formation energies by a mean 0.09 eV (5% of their mean size) and at most 0.59 eV, in 20 cases.", "Between the atoms, a larger slab moved those differences in rev-vdW-DF2 by a mean 0.08 eV (4% of their mean size) and at most 0.37 eV, in 9 cases, and the formation energies by a mean 0.05 eV (4% of their mean size) and at most 0.20 eV, in 9 cases.", "With three times the starts, on the same potential, 1 of 119 states and 1 of 15 tops were new or over 0.05 eV lower."], "sites": [{"site_under_the_outermost_atoms_Å": 0.1, "the_guest_lies": "in the site", "formation_energy_eV": {"rev-vdW-DF2": -0.67, "RPBE": -0.78, "BEEF-vdW": -0.7, "r²SCAN+rVV10": -0.95, "range": "0.28 eV, 36% of their mean size", "signs": "agree"}, "energy_over_that_at_4.3_Å_eV": {"rev-vdW-DF2": -1.3, "RPBE": -1.31, "BEEF-vdW": -1.37, "r²SCAN+rVV10": -1.48, "range": "0.18 eV, 13% of their mean size", "signs": "agree"}, "in_rev-vdW-DF2": {"move_off_the_site_Å": 0.19, "height_over_the_clean_face's_outermost_atoms_Å": 0.14, "nearest_neighbours_Å": {"Si": [2.4, 2.44, 2.44, 2.45, 2.53], "Co": [2.77, 2.79, 2.8]}, "bader_charge_e": -1.24, "largest_move_of_a_film_atom_Å": 0.13, "it_and_its_neighbours_Å": "Pt 0.00 0.00 0.14; Si -2.26 -0.07 -0.68; Si 2.29 -0.04 -0.70; Si 0.82 2.30 0.03; Si 0.82 -2.31 0.05; Si 0.00 -0.93 -2.22; Co 0.88 1.27 -2.16; Co -1.39 2.21 -0.85; Co -1.37 -2.23 -0.87"}}, {"site_under_the_outermost_atoms_Å": 0.9, "the_guest_lies": "in the site", "formation_energy_eV": {"rev-vdW-DF2": -0.12, "RPBE": -0.19, "BEEF-vdW": -0.06, "r²SCAN+rVV10": -0.31, "range": "0.25 eV, 147% of their mean size", "signs": "agree"}, "energy_over_that_at_4.3_Å_eV": {"rev-vdW-DF2": -0.75, "RPBE": -0.72, "BEEF-vdW": -0.73, "r²SCAN+rVV10": -0.84, "range": "0.12 eV, 16% of their mean size", "signs": "agree"}, "in_rev-vdW-DF2": {"move_off_the_site_Å": 0.17, "height_over_the_clean_face's_outermost_atoms_Å": -0.7, "nearest_neighbours_Å": {"Si": [2.44, 2.46, 2.48, 2.49, 2.49, 2.49], "Co": [2.72, 2.72, 2.73, 2.8, 2.87]}, "bader_charge_e": -1.28, "largest_move_of_a_film_atom_Å": 0.22, "it_and_its_neighbours_Å": "Pt 0.00 0.00 -0.70; Si 2.32 0.02 0.07; Si -0.84 2.30 -0.48; Si -2.34 0.01 0.12; Si 1.46 1.36 -2.19; Si 0.02 -0.91 -3.02; Si -0.84 -2.35 -0.59; Co 1.42 -2.22 -0.04; Co -2.13 -0.93 -2.13; Co 1.42 2.24 -0.05; Co -0.83 1.27 -3.06; Co 2.30 -0.90 -2.16"}}, {"site_under_the_outermost_atoms_Å": 3.0, "the_guest_lies": "in the site", "formation_energy_eV": {"rev-vdW-DF2": 0.48, "RPBE": 0.4, "BEEF-vdW": 0.55, "r²SCAN+rVV10": 0.37, "range": "0.18 eV, 40% of their mean size", "signs": "agree"}, "energy_over_that_at_4.3_Å_eV": {"rev-vdW-DF2": -0.15, "RPBE": -0.13, "BEEF-vdW": -0.12, "r²SCAN+rVV10": -0.16, "range": "0.04 eV, 29% of their mean size", "signs": "agree"}, "in_rev-vdW-DF2": {"move_off_the_site_Å": 0.04, "height_over_the_clean_face's_outermost_atoms_Å": -3.01, "nearest_neighbours_Å": {"Si": [2.43, 2.43, 2.44, 2.46, 2.5, 2.53, 2.73], "Co": [2.71, 2.72, 2.72, 2.75, 2.75, 2.77]}, "bader_charge_e": -1.43, "largest_move_of_a_film_atom_Å": 0.22, "it_and_its_neighbours_Å": "Pt 0.00 0.00 -3.01; Si -1.39 -1.41 -4.42; Si -2.26 0.09 -2.10; Si 0.09 0.89 -5.28; Si 0.92 -2.28 -2.89; Si 0.93 2.32 -2.94; Si 2.36 0.05 -2.09; Co -1.29 -2.22 -2.13; Co 0.91 -1.28 -0.79; Co -1.27 2.24 -2.11; Si 0.05 0.93 -0.44; Co -2.22 0.90 -4.35; Co 2.23 0.92 -4.33; Co 0.93 -1.31 -5.26"}}, {"site_under_the_outermost_atoms_Å": 4.3, "the_guest_lies": "in the site", "formation_energy_eV": {"rev-vdW-DF2": 0.62, "RPBE": 0.53, "BEEF-vdW": 0.67, "r²SCAN+rVV10": 0.53, "range": "0.14 eV, 24% of their mean size", "signs": "agree"}, "in_rev-vdW-DF2": {"move_off_the_site_Å": 0.03, "height_over_the_clean_face's_outermost_atoms_Å": -4.31, "nearest_neighbours_Å": {"Si": [2.43, 2.44, 2.44, 2.46, 2.53, 2.53, 2.54], "Co": [2.73, 2.74, 2.74, 2.74, 2.75, 2.75]}, "bader_charge_e": -1.49, "largest_move_of_a_film_atom_Å": 0.15, "it_and_its_neighbours_Å": "Pt 0.00 0.00 -4.31; Si -2.25 -0.10 -5.22; Si -1.39 1.39 -2.87; Si 0.91 2.26 -4.40; Si 0.11 -0.90 -2.03; Si 0.93 -2.35 -4.36; Si 2.35 -0.06 -5.23; Si 0.05 -0.92 -6.67; Co -1.28 -2.23 -5.24; Co -1.29 2.23 -5.24; Co 2.23 -0.93 -3.02; Co 0.93 1.33 -2.10; Co 0.95 1.28 -6.55; Co -2.23 -0.92 -2.99"}}], "doubts": ["Some of these results are doubtful; see the notes after them."], "notes_on_the_results": {"doubts": ["The clean slab may be a magnet, as its test with spin gave no usable energy."]}, "run_times": ["rev-vdW-DF2 single points on a crystal at several volumes in VASP, 3 runs (1 to 8 atoms): 353 to 525 s each on 16 vCPUs (AMD EPYC, Intel Xeon).", "RPBE single points on a crystal at several volumes in VASP, 3 runs (1 to 8 atoms): 21 to 93 s each on 16 vCPUs (AMD EPYC).", "BEEF-vdW single points on a crystal at several volumes in VASP, 3 runs (1 to 8 atoms): 399 to 598 s each on 16 vCPUs (AMD EPYC).", "r²SCAN+rVV10 single points on a crystal at several volumes in VASP, 3 runs (1 to 8 atoms): 132 to 354 s each on 16 vCPUs (AMD EPYC).", "a search with the learned potential PET-MAD, 5 runs (80 atoms): 47 to 114 s each on 16 vCPUs (AMD EPYC, Intel Xeon).", "rev-vdW-DF2 relaxation of a slab in VASP, with the learned potential PET-MAD choosing the steps, 6 runs (80 atoms): 676 to 1,248 s each on 16 vCPUs (AMD EPYC, Intel Xeon).", "rev-vdW-DF2 single point on a slab in VASP, with Bader's charges by critic2, 5 runs (80 atoms): 724 to 1,572 s each on 16 vCPUs (AMD EPYC, Intel Xeon).", "RPBE, BEEF-vdW and r²SCAN+rVV10 single points on a slab in VASP, 5 runs (80 atoms): 2,099 to 3,406 s each on 16 vCPUs (AMD EPYC, Intel Xeon).", "rev-vdW-DF2 test for spin in VASP, 5 runs (80 atoms): 2,679 to 7,568 s each on 16 vCPUs (AMD EPYC, Intel Xeon)."]}